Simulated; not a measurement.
{"formula": "NiRh2Pt", "space_group": "I4/mmm", "property": "band gap", "method": {"name": "HSE06, without phonons or spin–orbit coupling", "program": "dft", "known_error": "In our tests HSE06 closed several narrow gaps, of up to 0.3 eV, and an optical one of 0.75 eV. A zero can also be false where the real crystal has a lower symmetry."}, "notes": ["The remaining notes are on the crystal's structure and ground state.", "r²SCAN can give a metal moments that are too large, or that the real one lacks, and can choose the wrong order."], "structure": {"cell": {"a": 3.761, "c": 7.643}, "sites": [["Ni", "2a", 0, 0, 0], ["Rh", "4d", 0, 0.5, 0.25], ["Pt", "2b", 0, 0, 0.5]], "relaxed_in": "r²SCAN", "starting_structure": "a calculated one from the Alexandria database"}, "values": {"band_gap_eV": 0.0}, "ground_state": {"method": "r²SCAN", "program": "dft", "energy_above_hull_meV_per_atom": 47, "band_gap_eV": 0.0, "band_gap_with_spin_orbit_eV": 0.0, "magnetic_order": "ferromagnetic"}, "notes_on_the_results": {"notes": ["Neither spin has a gap at the Fermi level in HSE06."]}, "run_times": {"this_property": ["HSE06 single point with band energies (4 atoms, 245 k-points, bands at 11 k-points, spin-polarised): 22 s on 16 vCPUs (Intel Xeon).", "HSE06 single point (4 atoms, 245 k-points, spin-polarised): 13 s on 16 vCPUs (Intel Xeon).", "Together these used 9.3 vCPU-minutes."]}}